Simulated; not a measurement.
{"formula": "Mg5RhAg4", "space_group": "P4/mmm", "property": "plasma frequency and Fermi velocity", "method": {"name": "r²SCAN", "program": "The DFT code and BoltzTraP2 26.3.1", "known_error": "In our tests on 28 metals, its plasma frequencies missed the measured ones by 13% in the median and were mostly too high, most of all in the magnets Fe and FeSn, at 1.7 and 2.6 times the measured."}, "notes": ["BoltzTraP2 interpolated the bands from 1965 irreducible k-points. The sums over the Fermi surface are at 300 K, without spin–orbit coupling. The plasma frequency is Drude's, unscreened. All electrons are taken to have one mean free path λ, which isn't calculated. Correlations that make electrons heavier are left out."], "values": {"plasma_frequency_eV": 6.67, "rms_fermi_velocity_1e5_m_per_s": 10.1, "resistivity_times_mean_free_path_1e-16_ohm_m2": 11.7, "lowest_plasma_frequency_eV": 6.45, "highest_plasma_frequency_eV": 6.77, "resistivity_times_mean_free_path_along_best_axis_1e-16_ohm_m2": 11.4, "resistivity_times_mean_free_path_along_worst_axis_1e-16_ohm_m2": 12.5}, "structure": {"cell": {"a": 3.222, "c": 16.672}, "sites": [["Mg", "1a", 0, 0, 0], ["Mg", "2g", 0, 0, 0.2057], ["Mg", "2g", 0, 0, 0.4138], ["Rh", "1d", 0.5, 0.5, 0.5], ["Ag", "2h", 0.5, 0.5, 0.1026], ["Ag", "2h", 0.5, 0.5, 0.3097]], "relaxed_in": "r²SCAN", "starting_structure": "a calculated one from the Alexandria database"}, "ground_state": {"method": "r²SCAN", "program": "dft", "energy_above_hull_meV_per_atom": 4, "magnetic_order": "none"}, "notes_on_the_results": {"notes": ["The plasma frequency is 6.77 eV in the ab plane and 6.45 along c, with a root mean square of 6.67. On their own k-mesh, these sums have 0.29 states per eV and atom at the Fermi level.", "The resistivity times λ is 11.4 × 10⁻¹⁶ Ω m² in the ab plane and 12.5 along c, with a harmonic mean of 11.7."]}, "run_times": {"this_property": ["r²SCAN single point with band energies (10 atoms, 288 k-points, bands at 56 k-points): 14 s on 4 vCPUs (AMD EPYC).", "r²SCAN single point with band energies, 9 runs (10 atoms, 288 k-points): from 9 s (bands at 132 k-points) to 24 s (bands at 982 k-points) on 16 vCPUs (AMD EPYC), summing to 2.7 min.", "BoltzTraP2, band interpolation and Boltzmann transport, 5 runs (10 atoms, 9 bands): from 13 s (56 irreducible k-points) to 44 s (1,965 irreducible k-points) on 4 vCPUs (AMD EPYC), summing to 1.8 min.", "Together these used 51 vCPU-minutes."]}}